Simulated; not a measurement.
{"formula": "Mo3Fe8Ru", "space_group": "P3m1", "property": "orbital make-up of the electronic states", "method": {"name": "r²SCAN, with Löwdin's projections of the states", "program": "our DFT code", "known_error": "In our tests on 61 crystals, our DFT code and VASP agreed within 0.05 eV on a centre and 1 point on a share nine times in ten, but another choice of orbitals often changes a share by 10 to 60% of itself, and typically moves a centre by 0.1 eV, or by 0.3 for an early metal's d and 0.7 for a metal's p."}, "notes": ["Our DFT code projects the states on free atoms' orbitals, made orthogonal by Löwdin's method, and our own script averages over energy, so counts and shares are approximate.", "A shell's centre is the mean energy of the middle 80% of its filled states, over all its element's atoms, and its marks are the means around their 10% and 90% points. Its count includes its share of the bonds, so a formally empty shell has one too.", "Energies are from the Fermi level, and states are counted down to −12 eV, or −17 for Mo 4d. A shell may have gaps between its marks, so its centre is a mean and needn't be a level. Weight in a distant band can pull a mark far out, and the centre too.", "Densities of states are of both spins, and are converged to about 5%, except beside narrow peaks and in dips. Those at the Fermi level are averaged over about 0.1 eV, so beside a steep edge they take in its tail.", "The rest of the states lies in shells that aren't named, such as most elements' outer s, or in no orbital, as between the atoms. Most metals' empty p shells aren't projected on, so their neighbours' counts and shares take in part of that weight.", "The remaining notes are on the crystal's structure and ground state.", "r²SCAN puts the magnetic metals Cr, Fe and Co too low in energy beside many of their compounds, so one that has been made can seem unstable, most of all where that element is among its competing phases.", "r²SCAN can give a metal moments that are too large, or that the real one lacks, and can choose the wrong order."], "caution": "The crystal's structure or ground state is in some doubt; see the notes after the results.", "values": {"filled_shells": {"Mo 4d": {"electrons_per_atom": 5.3, "centre_eV": -2.51, "lower_mark_eV": -4.8, "upper_mark_eV": -0.6}, "Fe 3d": {"electrons_per_atom": 6.7, "centre_eV": -2.8, "lower_mark_eV": -4.8, "upper_mark_eV": -0.9}, "Ru 4d": {"electrons_per_atom": 7.3, "centre_eV": -2.63, "lower_mark_eV": -4.8, "upper_mark_eV": -0.9}}, "states_at_the_fermi_level_per_eV_per_atom": 0.98, "mean_states_per_eV_per_atom_in_ranges_from_the_fermi_level": {"−1.5 to 0 eV": 1.12, "−0.3 to 0 eV": 0.8, "0 to 0.3 eV": 1.05, "0 to 1.5 eV": 0.86}, "shares_at_the_fermi_level_percent": {"Fe 3d": 55, "Mo 4d": 27, "Ru 4d": 11, "the rest": 7}, "states_at_the_fermi_level_per_eV_per_atom_of_its_element": {"Mo 4d": 1.06, "Fe 3d": 0.8, "Ru 4d": 1.27}}, "structure": {"cell": {"a": 4.796, "c": 7.771}, "sites": [["Mo", "1a", 0, 0, 0], ["Mo", "1a", 0, 0, 0.3731], ["Mo", "1b", "1/3", "2/3", 0.4987], ["Fe", "1c", "2/3", "1/3", 0.4358], ["Fe", "1c", "2/3", "1/3", 0.9362], ["Fe", "3d", 0.4968, 0.5032, 0.1846], ["Fe", "3d", 0.8363, 0.1637, 0.6883], ["Ru", "1b", "1/3", "2/3", 0.8774]], "relaxed_in": "r²SCAN", "starting_structure": "a calculated one from the Alexandria database"}, "ground_state": {"method": "r²SCAN", "program": "our DFT code", "energy_above_hull_meV_per_atom": 155, "magnetic_order": "ferromagnetic"}, "notes_on_the_results": {"notes": ["Within 1.5 eV of the Fermi level the density of states, per eV and atom and averaged over about 0.1 eV, is highest (1.86) at −1.35 eV. Within 1.5 eV of the Fermi level it is lowest (0.63) at +1.20 eV.", "The remaining notes are on the crystal's structure and ground state.", "The ground state leaves out spin–orbit coupling, which is strong on Ru, and can change or remove the moments, and with them the order and any gap."]}, "run_times": {"this_property": ["Our DFT code, r²SCAN single point with density of states (12 atoms, 405 k-points, 2,304-point k-mesh for the density of states, spin-polarised): 86 s on 16 vCPUs (AMD EPYC)."]}}